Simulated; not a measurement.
{"formula": "Li2Mg2Si4O11", "space_group": "P-1", "property": "band gap under pressure", "method": {"name": "r²SCAN, from cells of slightly less and more volume with the shape and atoms relaxed, at 0 K", "program": "dft", "known_error": "In our tests of r²SCAN on nine mostly stiff crystals without moments, the gap's dE/d ln V was on average 1.0 eV from the measured one and its dE/dP 7 meV per GPa, though a soft crystal's error per GPa can be many times that."}, "notes": ["The remaining notes are on the crystal's structure and ground state.", "The gap in r²SCAN is typically 20 to 30% too narrow, by our tests."], "values": {"gap_slope_with_pressure_meV_per_GPa": 37.2, "gap_slope_with_log_volume_eV": -2.96, "least_direct_gap_slope_with_log_volume_eV": -3.06, "hydrostatic_bulk_modulus_GPa": 79.5}, "structure": {"cell": {"a": 6.881, "b": 7.4, "c": 8.646, "alpha": 99.35, "beta": 101.11, "gamma": 104.73}, "sites": [["Li", "2i", 0.1077, 0.2912, 0.1949], ["Li", "2i", 0.3626, 0.749, 0.8452], ["Mg", "2i", 0.1304, 0.8814, 0.6011], ["Mg", "2i", 0.382, 0.1194, 0.3906], ["Si", "2i", 0.0202, 0.7243, 0.2251], ["Si", "2i", 0.2608, 0.1071, 0.9691], ["Si", "2i", 0.2676, 0.4754, 0.5934], ["Si", "2i", 0.4586, 0.7245, 0.2327], ["O", "2i", 0.0838, 0.9108, 0.3697], ["O", "2i", 0.1006, 0.2381, 0.9425], ["O", "2i", 0.1196, 0.4606, 0.7248], ["O", "2i", 0.1747, 0.3051, 0.4345], ["O", "2i", 0.1779, 0.9046, 0.8417], ["O", "2i", 0.2086, 0.6511, 0.181], ["O", "2i", 0.3188, 0.1149, 0.1569], ["O", "2i", 0.3164, 0.6954, 0.581], ["O", "2i", 0.4364, 0.0845, 0.627], ["O", "2i", 0.4757, 0.2408, 0.9342], ["O", "2i", 0.4806, 0.4537, 0.7043]], "relaxed_in": "r²SCAN", "starting_structure": "a calculated one from the Materials Project"}, "ground_state": {"method": "r²SCAN", "program": "dft", "energy_above_hull_meV_per_atom": 13, "band_gap_eV": 5.87, "magnetic_order": "none"}, "notes_on_the_results": {"notes": ["With 2% less and more volume (steps of 0.02 in ln V), and the shape and atoms relaxed, the pressure changes by +1.68 and −1.50 GPa, which is a bulk modulus of 79.5 GPa. Each 1% of volume changes a by 0.32%, b by 0.44% and c by 0.22%, and the angles too.", "The r²SCAN gap changes by +60 meV when squeezed and by −58 meV when stretched, so dE/d ln V is −2.96 eV and dE/dP is 37.2 meV per GPa.", "The least direct gap changes by +60 meV when squeezed and by −62 meV when stretched, so its dE/d ln V is −3.06 eV and its dE/dP is 38.5 meV per GPa."]}, "run_times": {"this_property": ["r²SCAN relaxation in a fixed cell, 11 runs (38 atoms, 112 k-points): from 32 s (3 steps) to 3.1 min (6 steps) on 16 vCPUs, summing to 15 min.", "r²SCAN single point with band energies, 3 runs (38 atoms, 30 k-points): from 12 s (bands at 30 k-points) to 19 s (bands at 78 k-points) on 16 vCPUs (AMD EPYC), summing to 48 s.", "Together these used 4.1 vCPU-hours."]}}